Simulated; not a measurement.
{"formula": "HgCdS2", "space_group": "P3m1", "property": "spin–orbit splittings at the band edges", "method": {"name": "r²SCAN with spin–orbit coupling", "program": "dft", "known_error": "In our tests on 11 semiconductors with no atom heavier than tellurium, r²SCAN's split-off energies were typically 5% under the measured ones (in Carrier and Wei, arXiv:cond-mat/0403409), while its gaps are usually too narrow, and its spin splittings have had only one test against measurement (Sakano et al., arXiv:1205.3005)."}, "notes": ["The bands, and so the gap, were made self-consistent with spin–orbit coupling, with no atom moved.", "The remaining notes are on the crystal's structure and ground state.", "Without spin–orbit coupling, a narrow gap in r²SCAN+rVV10 of a compound of Sb, Te, Hg or Tl can be too wide as well as too narrow."], "caution": "Some of these results are doubtful; see the notes after them.", "structure": {"cell": {"a": 4.159, "c": 6.765}, "sites": [["Hg", "1a", 0, 0, 0], ["Cd", "1b", "1/3", "2/3", 0.497], ["S", "1a", 0, 0, 0.378], ["S", "1b", "1/3", "2/3", 0.8727]], "relaxed_in": "r²SCAN+rVV10", "starting_structure": "a calculated one, made by putting other elements into a structure from the Materials Project or the Crystallography Open Database and relaxing it with the learned potential PET-OMat"}, "values": {"r²SCAN_gap_without_the_coupling_eV": 0.6, "r²SCAN_gap_with_the_coupling_eV": 0.57, "valence_top_at": "Γ", "conduction_bottom_at": "Γ", "valence_spin_splitting_meV": 7, "valence_spin_splitting_coefficient_α_eV_Å": 0.33, "conduction_spin_splitting_meV": 0, "conduction_spin_splitting_coefficient_α_eV_Å": 0.17}, "ground_state": {"method": "r²SCAN+rVV10", "program": "dft", "energy_above_hull_meV_per_atom": 25, "magnetic_order": "none"}, "notes_on_the_results": {"notes": ["r²SCAN's gap with the coupling, 0.57 eV, is well under HSE06's with spin–orbit coupling, 1.16, which can make the spin splittings many times too large.", "Without the coupling, the valence edge at Γ has three levels within 134 meV. With it, the second pair of levels there lies 47 meV lower than the first, and the third 161 meV lower. The closest fit to one threefold level has a split-off energy of 60 meV, with the reverse of the coupling's sign in p orbitals. That doesn't count as a value, since unrelated levels can fit an energy so far under their spread by chance.", "Without the coupling, the conduction edge isn't a threefold level that lies clear of the other bands, so it gets no split-off energy.", "Spins at the valence edge: the band's two branches lie 6.9 meV apart. The edge lies 0.012 Å⁻¹ from Γ, where time reversal makes them meet, and under 1 meV higher than the band there. Near Γ they part by 2αk, with a linear coefficient α of 0.33 eV Å across [0 0 1] and next to nothing along it. The two branches carry next to no spin. What they have is about 1% of a full spin, and its share on one axis, 51%, doesn't count.", "Spins at the conduction edge: the band's two branches lie within 1 meV of each other. Near Γ they part by 2αk, with a linear coefficient α of 0.17 eV Å across [0 0 1] and next to nothing along it. The spins circle round the point at right angles to k, in Rashba's pattern. Their component along any one axis makes up at most 50% of their squared length, with each direction of k weighted by its splitting squared. Rashba's pattern makes up 100% of the spins' squared length, with the same weights."]}, "run_times": {"this_property": ["r²SCAN single point, 2 runs (4 atoms): 4 s (144 k-points) and 8 s (450 k-points) on 4 vCPUs (Intel Xeon 6975P-C).", "r²SCAN single point with band energies, 2 runs (4 atoms, 288 k-points): 8 s (bands at 4 k-points) and 15 s (bands at 173 k-points) on 4 vCPUs (Intel Xeon).", "r²SCAN+SOC single point with band energies (4 atoms, 196 k-points, with a search for the band edges over many further k-points): 9 s on 16 vCPUs (AMD EPYC).", "Together these used 4.7 vCPU-minutes."]}}